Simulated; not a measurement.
{"material": "amorphous SiO₂/largely crystalline HfO₂ with an oxide layer of 75% Pr and 25% Sr", "family": "dipole layers between amorphous silica and largely crystalline hafnia", "design": {"dopant": "Sr", "codopant": "Pr", "share": 75}, "added_cations_1e14_per_cm2": {"Pr": 5.44, "Sr": 1.81}, "method": "Learned potentials made this structure. NEP89 quenched the two films, and PET-MAD relaxed them, and then, with every mass set to 25 u, melted the middle of the stack at 5000 K, held it at 3200 K for 4.5 ps, cooled it to 1400 K in 9 ps and then to 100 K, and relaxed it. r²SCAN in our DFT code at 500 eV (PAW, Γ point, dipole correction) then relaxed it for up to 12 steps, towards 0.12 eV/Å. Atoms tagged 0 stayed where the potentials put them, and those tagged 2 moved as one body. The undoped stacks' and crystalline oxides' values were calculated beforehand in our DFT code, with the same PAW files. A threshold shift is the vacuum step of a blank, which is the same stack with a layer of HfO₂, less this stack's. The learned potential is poor for open 4f shells, so it melted La in place of Pr, and only the DFT relaxation tells the two apart. There Pr is trivalent, with its 4f electrons held in the core, so their levels are left out of the gap.", "check_against_measurements": "This method missed its check: for six elements, differences between mean shifts were 0.32 V off, where 0.25 was allowed and predicting no change gives 0.44. That supports a large change's direction, and not its size. The other quantities are unchecked. No measured shift was compared for Pr. Measured with Sr alone, in other stacks: the most negative of five caps of unknown dose (Kirsch et al., Applied Physics Letters, 2008), whose shifts were 0.25 to 0.6 V in size (Sivasubramani et al., VLSI Symposium 2007).", "limits": "There is no silicon channel, gate metal or fixed charge, and the layer was put at the interface by hand. The potentials have no explicit long-range electrostatics. PET-MAD's energies favour large dipoles more than r²SCAN's do, so it probably exaggerates differences between layers. The slab's free faces can set its gap. The melt's height is fixed by an assumed volume for each oxide, which the added thickness mostly repeats.", "note": "This is one small glass. Its step scatters from glass to glass by 0.6 to 1.2 V, depending on the layer, so only the mean of many is a prediction. A state's shares are as our DFT code divides it among the atoms, and another division would give other shares.", "caution": "Some of these results are doubtful; see the notes after them.", "zero_of_the_shifts": "The blank only adds HfO₂ to HfO₂, which should shift nothing, yet its vacuum step lies 0.26 ± 0.05 V from that of the stack with no layer, for an unknown cause. So the zero of these shifts is unsure by about that much, and those from the blank were mostly more negative than the measured ones.", "threshold_shift_of_all_cells_V": {"mean": -0.801, "standard_error": 0.067, "cells": 128, "mean_from_the_stack_with_no_layer": -0.536}, "r2SCAN": {"vacuum_step_hafnia_less_silica_eV": 0.167, "slab_gap_eV": 3.379, "highest_filled_state_shares": {"O": 0.94, "Si": 0.0, "Hf": 0.02, "Pr": 0.04, "Sr": 0.0}, "lowest_empty_state_shares": {"O": 0.65, "Si": 0.21, "Hf": 0.01, "Pr": 0.12, "Sr": 0.0}, "threshold_shift_V": -1.55, "largest_force_left_eV_per_angstrom": 0.113, "dopants": {"Pr": {"effective_coordination_number": 4.91, "oxygen_bond_angstrom": 2.4, "share_of_its_oxygens_on_Si": 0.42, "share_of_its_oxygens_on_Hf": 0.69}, "Sr": {"effective_coordination_number": 5.92, "oxygen_bond_angstrom": 2.598, "share_of_its_oxygens_on_Si": 0.14, "share_of_its_oxygens_on_Hf": 0.79}}, "Si_O_Si_bridges": 42, "oxygens_on_one_Si": 12, "O_O_bonds": 0}, "structure_from_the_learned_potentials": {"cell_angstrom": [10.5, 10.5, 29.0], "elements": "O O O O O O O O Si O Si O O O Si O Si O O Si O Si O O Si Si Si O O O Si O O O Si O Si O O O Si O O O O O O O O Si Si Si Si O Si O O O O Si O O Si O Si O Si O O O Si Si Hf O O Hf Hf O O O O Hf O O O O O Hf O Hf O O O O Hf O O Hf O Hf O Hf O O O O O O Hf O O O O Hf Hf Hf O Hf O O Hf O O O Hf O Hf O O O Hf Hf O O Hf O Hf O O O Hf O Hf O O O O Pr O O O O Sr O O Pr Pr Pr Sr O Pr O Pr", "tags": "0010101011011011001010000001111001010101011010001010001011110011101010112121222212122121111211212112121222112222121121221121221221221121111212111111111111111111111", "positions_angstrom": [[5.346, 7.885, 5.404], [6.791, 5.822, 5.805], [0.01, 9.424, 10.961], [0.037, 2.566, 6.62], [8.145, 8.739, 14.286], [3.437, 4.273, 8.039], [0.763, 4.348, 12.127], [1.665, 0.792, 5.652], [3.074, 9.447, 10.324], [7.579, 2.278, 9.966], [1.586, 2.216, 6.414], [7.427, 4.978, 9.972], [0.346, 1.921, 10.968], [2.336, 8.826, 7.15], [7.969, 0.82, 9.371], [1.777, 3.688, 9.739], [7.77, 0.373, 6.253], [4.191, 5.452, 5.78], [7.888, 3.469, 12.256], [1.474, 7.513, 7.627], [5.558, 3.842, 10.854], [8.383, 5.905, 6.074], [7.542, 0.557, 7.848], [5.347, 9.317, 7.6], [9.937, 8.491, 5.864], [5.214, 8.133, 8.715], [2.143, 9.734, 5.789], [1.361, 7.652, 14.682], [4.392, 10.072, 10.962], [3.672, 8.361, 9.262], [0.357, 0.412, 10.314], [5.153, 6.782, 7.8], [8.458, 3.424, 7.939], [3.939, 3.269, 12.71], [2.932, 2.97, 8.854], [1.937, 0.04, 9.858], [5.375, 6.476, 6.203], [6.288, 9.566, 12.735], [8.534, 5.994, 7.699], [2.374, 8.408, 11.384], [9.028, 3.075, 6.441], [5.653, 1.49, 11.835], [9.824, 4.402, 9.82], [8.937, 9.77, 5.954], [0.166, 6.986, 11.861], [9.098, 7.178, 5.327], [3.725, 9.862, 5.348], [1.899, 6.135, 6.847], [9.574, 0.543, 9.31], [8.52, 4.809, 8.81], [7.169, 10.049, 14.067], [2.922, 4.879, 6.608], [5.168, 9.394, 5.972], [10.449, 7.977, 7.319], [5.897, 10.439, 11.434], [0.84, 8.941, 5.085], [6.014, 7.78, 10.039], [3.222, 7.061, 16.592], [7.093, 10.332, 10.337], [2.38, 8.274, 15.77], [6.382, 10.398, 5.539], [2.355, 1.893, 7.8], [0.854, 7.996, 10.836], [3.86, 2.256, 9.982], [7.871, 2.692, 13.762], [8.192, 1.866, 5.745], [4.59, 2.639, 11.412], [2.261, 3.598, 5.816], [1.238, 7.41, 9.303], [8.988, 4.465, 5.59], [0.487, 3.606, 10.727], [7.167, 3.573, 10.823], [3.852, 2.412, 23.49], [6.606, 9.3, 18.137], [2.563, 4.166, 23.86], [7.645, 5.964, 19.555], [1.187, 4.164, 22.39], [0.064, 9.415, 22.093], [7.844, 5.908, 21.899], [7.839, 9.41, 21.899], [7.342, 5.996, 17.605], [3.849, 9.412, 23.49], [9.22, 7.117, 19.412], [5.318, 5.914, 22.092], [5.003, 7.663, 23.911], [0.077, 2.514, 18.331], [2.591, 9.413, 21.907], [6.343, 4.4, 16.714], [6.485, 7.531, 20.267], [2.017, 2.442, 19.355], [3.643, 3.682, 19.989], [7.809, 7.661, 23.851], [5.925, 0.601, 20.306], [0.802, 1.002, 20.271], [1.186, 7.666, 22.392], [3.516, 9.332, 15.39], [2.558, 0.663, 23.861], [5.381, 9.226, 19.647], [4.005, 7.598, 20.049], [3.854, 5.912, 23.488], [3.617, 1.279, 19.05], [6.438, 4.164, 22.385], [9.252, 9.671, 17.22], [10.249, 7.665, 23.915], [5.005, 4.163, 23.912], [2.561, 7.666, 23.863], [4.831, 5.306, 18.024], [4.358, 3.983, 15.757], [9.097, 9.412, 23.483], [2.594, 5.916, 21.906], [0.067, 2.415, 22.094], [5.313, 9.415, 22.095], [6.553, 3.386, 14.464], [9.099, 2.414, 23.483], [2.55, 7.9, 18.659], [1.205, 5.808, 13.544], [5.0, 0.664, 23.914], [5.192, 2.376, 19.639], [7.807, 0.666, 23.848], [10.248, 0.664, 23.912], [4.298, 5.564, 19.978], [1.122, 7.709, 20.098], [7.81, 4.166, 23.86], [9.067, 4.502, 19.754], [6.43, 0.665, 22.382], [7.841, 2.422, 21.899], [2.967, 4.929, 16.873], [0.07, 5.916, 22.099], [10.252, 4.162, 23.914], [4.012, 9.23, 18.158], [1.184, 0.664, 22.39], [9.099, 5.912, 23.485], [2.351, 3.136, 17.443], [8.394, 1.175, 19.425], [6.433, 7.664, 22.382], [6.162, 4.367, 20.218], [4.926, 4.762, 13.936], [5.726, 2.492, 17.747], [3.338, 5.914, 13.14], [2.592, 2.411, 21.908], [0.298, 5.818, 19.492], [5.315, 2.415, 22.094], [9.6, 2.529, 20.039], [0.997, 4.019, 20.322], [1.424, 8.718, 17.067], [1.728, 4.852, 15.225], [2.478, 5.832, 18.847], [4.49, 6.292, 11.095], [7.756, 1.026, 13.665], [6.298, 10.241, 15.424], [0.258, 5.823, 17.527], [6.059, 5.896, 12.577], [3.914, 1.174, 16.545], [9.27, 2.92, 14.461], [8.023, 3.374, 16.914], [7.79, 0.881, 17.235], [9.74, 7.768, 16.321], [8.283, 6.809, 12.854], [9.535, 9.502, 19.747], [5.962, 5.96, 15.291], [10.218, 3.79, 16.318], [9.717, 6.014, 14.301], [5.534, 8.109, 16.366]]}, "structure_after_r2SCAN": {"cell_angstrom": [10.5, 10.5, 29.0], "elements": "O O O O O O O O Si O Si O O O Si O Si O O Si O Si O O Si Si Si O O O Si O O O Si O Si O O O Si O O O O O O O O Si Si Si Si O Si O O O O Si O O Si O Si O Si O O O Si Si Hf O O Hf Hf O O O O Hf O O O O O Hf O Hf O O O O Hf O O Hf O Hf O Hf O O O O O O Hf O O O O Hf Hf Hf O Hf O O Hf O O O Hf O Hf O O O Hf Hf O O Hf O Hf O O O Hf O Hf O O O O Pr O O O O Sr O O Pr Pr Pr Sr O Pr O Pr", "tags": "0010101011011011001010000001111001010101011010001010001011110011101010112121222212122121111211212112121222112222121121221121221221221121111212111111111111111111111", "positions_angstrom": [[5.346, 7.885, 5.404], [6.791, 5.822, 5.805], [-0.021, 9.457, 10.924], [0.037, 2.566, 6.62], [8.02, 8.719, 14.072], [3.437, 4.273, 8.039], [0.621, 4.3, 12.073], [1.665, 0.792, 5.652], [3.024, 9.401, 10.237], [7.587, 2.281, 9.933], [1.586, 2.216, 6.414], [7.459, 4.984, 9.993], [0.372, 1.912, 10.859], [2.336, 8.826, 7.15], [7.975, 0.824, 9.359], [1.838, 3.731, 9.778], [7.77, 0.373, 6.253], [4.191, 5.452, 5.78], [7.751, 3.444, 12.219], [1.474, 7.513, 7.627], [5.494, 3.8, 10.656], [8.383, 5.905, 6.074], [7.542, 0.557, 7.848], [5.347, 9.317, 7.6], [9.937, 8.491, 5.864], [5.214, 8.133, 8.715], [2.143, 9.734, 5.789], [1.124, 7.708, 14.381], [4.352, 10.085, 10.773], [3.642, 8.263, 9.226], [0.354, 0.404, 10.23], [5.153, 6.782, 7.8], [8.458, 3.424, 7.939], [3.813, 3.273, 12.497], [2.932, 2.97, 8.854], [1.895, -0.023, 9.728], [5.375, 6.476, 6.203], [6.128, 9.51, 12.612], [8.534, 5.994, 7.699], [2.308, 8.405, 11.328], [9.028, 3.075, 6.441], [5.602, 1.471, 11.742], [9.872, 4.408, 9.714], [8.937, 9.77, 5.954], [-0.017, 6.98, 11.679], [9.098, 7.178, 5.327], [3.725, 9.862, 5.348], [1.899, 6.135, 6.847], [9.572, 0.544, 9.237], [8.52, 4.809, 8.81], [6.986, 9.992, 13.949], [2.922, 4.879, 6.608], [5.168, 9.394, 5.972], [10.449, 7.977, 7.319], [5.834, 10.422, 11.324], [0.84, 8.941, 5.085], [5.99, 7.784, 10.045], [2.917, 7.043, 16.322], [7.098, 10.327, 10.304], [2.153, 8.286, 15.492], [6.382, 10.398, 5.539], [2.355, 1.893, 7.8], [0.779, 8.014, 10.781], [3.851, 2.15, 9.876], [7.687, 2.667, 13.71], [8.192, 1.866, 5.745], [4.549, 2.604, 11.285], [2.261, 3.598, 5.816], [1.224, 7.395, 9.275], [8.988, 4.465, 5.59], [0.472, 3.59, 10.664], [7.099, 3.562, 10.774], [3.401, 2.374, 23.213], [6.282, 9.282, 17.998], [2.112, 4.127, 23.583], [7.228, 5.913, 19.325], [0.736, 4.126, 22.113], [-0.386, 9.376, 21.816], [7.393, 5.869, 21.622], [7.388, 9.371, 21.622], [6.98, 6.006, 17.366], [3.398, 9.374, 23.214], [8.774, 7.078, 19.377], [4.867, 5.875, 21.815], [4.552, 7.624, 23.634], [-0.326, 2.432, 18.072], [2.14, 9.374, 21.63], [6.06, 4.358, 16.506], [5.975, 7.423, 19.993], [1.607, 2.421, 19.105], [3.235, 3.681, 19.709], [7.358, 7.623, 23.574], [5.481, 0.588, 20.046], [0.381, 0.981, 20.011], [0.735, 7.627, 22.115], [3.313, 9.304, 15.104], [2.107, 0.624, 23.584], [4.972, 9.208, 19.419], [3.539, 7.604, 19.804], [3.404, 5.874, 23.211], [3.21, 1.277, 18.768], [5.987, 4.126, 22.108], [8.922, 9.678, 16.967], [9.798, 7.627, 23.638], [4.554, 4.125, 23.635], [2.11, 7.627, 23.586], [4.493, 5.318, 17.802], [4.069, 3.957, 15.525], [8.646, 9.374, 23.206], [2.143, 5.878, 21.629], [-0.384, 2.377, 21.817], [4.862, 9.377, 21.818], [6.362, 3.396, 14.36], [8.648, 2.376, 23.206], [2.145, 7.888, 18.397], [0.934, 5.824, 13.406], [4.55, 0.626, 23.637], [4.791, 2.371, 19.384], [7.356, 0.627, 23.571], [9.796, 0.625, 23.635], [3.891, 5.574, 19.745], [0.704, 7.709, 19.809], [7.359, 4.128, 23.584], [8.661, 4.457, 19.483], [5.979, 0.626, 22.105], [7.39, 2.383, 21.622], [2.704, 4.91, 16.669], [-0.381, 5.877, 21.822], [9.801, 4.124, 23.637], [3.664, 9.207, 17.891], [0.733, 0.626, 22.113], [8.648, 5.873, 23.208], [1.92, 3.172, 17.192], [7.966, 1.144, 19.198], [5.982, 7.626, 22.105], [5.749, 4.319, 19.961], [4.689, 4.789, 13.768], [5.373, 2.459, 17.503], [3.12, 5.89, 12.92], [2.142, 2.372, 21.631], [-0.14, 5.826, 19.268], [4.864, 2.377, 21.817], [9.183, 2.49, 19.781], [0.583, 4.002, 20.042], [1.156, 8.772, 16.732], [1.406, 4.911, 15.08], [2.076, 5.832, 18.563], [4.265, 6.22, 10.93], [7.527, 0.999, 13.615], [6.086, 10.103, 15.28], [-0.257, 5.934, 17.309], [5.873, 5.85, 12.391], [3.56, 1.03, 16.354], [9.106, 2.831, 14.371], [7.727, 3.356, 16.755], [7.465, 0.89, 17.002], [9.55, 7.825, 15.954], [8.021, 6.855, 12.589], [9.073, 9.454, 19.46], [5.649, 5.977, 15.096], [9.962, 3.813, 16.212], [9.452, 6.021, 14.064], [5.242, 8.042, 16.262]]}, "notes_on_the_results": {"known_limit": "Where our DFT code holds a lanthanide's 4f shell in the core, it uses pslibrary's PAW files with an added f projector. That projector was set by agreement with VASP, so a repeat in VASP isn't wholly independent. "}, "run_times": ["melt and quench of 2 cells with the learned potential PET-MAD, 64 runs (163 atoms): 2,326 to 5,967 s each on 4 vCPUs (AMD EPYC, Intel Xeon).", "r²SCAN relaxation in our DFT code, 128 runs (163 atoms): 181 to 1,067 s each on 16 vCPUs (AMD EPYC, Intel Xeon).", "HSE06 single point in our DFT code, 4 runs (163 atoms): 485 to 1,467 s each on 16 vCPUs (AMD EPYC, Intel Xeon)."]}